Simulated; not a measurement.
{"formula": "(N2H6)2(N2H5)2(P6O18)", "space_group": "P-1", "property": "band gap", "method": {"name": "HSE06, without phonons or spin–orbit coupling, but for the values that name the coupling", "program": "dft", "known_error": "In our tests on crystals of molecules or rare-gas atoms, HSE06's gap was 2 to 4.6 eV narrower than our G₀W₀'s and 3.8 narrower than one measured band gap, though 0.3 above one edge of absorption."}, "notes": ["Coordinates of k are in the reciprocal axes of the conventional cell."], "structure": {"cell": {"a": 7.857, "b": 8.075, "c": 8.433, "alpha": 78.31, "beta": 74.61, "gamma": 86.36}, "sites": [["P", "2i", 0.0383, 0.1893, 0.1487], ["P", "2i", 0.1616, 0.7109, 0.5385], ["P", "2i", 0.3064, 0.0051, 0.3026], ["O", "2i", 0.0011, 0.2908, 0.2996], ["O", "2i", 0.0911, 0.6661, 0.4054], ["O", "2i", 0.1285, 0.878, 0.8648], ["O", "2i", 0.1476, 0.0253, 0.2129], ["O", "2i", 0.1539, 0.2992, 0.0008], ["O", "2i", 0.2098, 0.9109, 0.4902], ["O", "2i", 0.3135, 0.6127, 0.5854], ["O", "2i", 0.3628, 0.1725, 0.3159], ["O", "2i", 0.4403, 0.8877, 0.2207], ["N", "2i", 0.1818, 0.2135, 0.7093], ["N", "2i", 0.3275, 0.5495, 0.1126], ["N", "2i", 0.3447, 0.2814, 0.5973], ["N", "2i", 0.3921, 0.7005, 0.9915], ["H", "2i", 0.0741, 0.2565, 0.6565], ["H", "2i", 0.1647, 0.2543, 0.825], ["H", "2i", 0.1861, 0.0818, 0.7377], ["H", "2i", 0.2433, 0.5877, 0.2141], ["H", "2i", 0.2555, 0.4856, 0.0602], ["H", "2i", 0.2968, 0.7652, 0.9366], ["H", "2i", 0.3388, 0.4151, 0.5839], ["H", "2i", 0.3618, 0.2445, 0.4808], ["H", "2i", 0.4353, 0.7802, 0.0541], ["H", "2i", 0.4457, 0.2315, 0.6528], ["H", "2i", 0.4963, 0.6669, 0.9002]], "relaxed_in": "r²SCAN+rVV10", "starting_structure": "a measured one from the Crystallography Open Database"}, "values": {"band_gap_eV": 6.99, "gap_type": "direct", "valence_top_at": "Γ", "conduction_bottom_at": "Γ", "least_direct_gap_eV": 6.99, "band_gap_with_spin_orbit_eV": 6.99}, "ground_state": {"method": "r²SCAN+rVV10", "program": "dft", "energy_above_hull_meV_per_atom": 108, "band_gap_eV": 5.69, "magnetic_order": "none"}, "notes_on_the_results": {"notes": ["The valence bands are as high at the zone-boundary point k = (0, 0.5, 0), to within 0.01 eV.", "Spin–orbit coupling doesn't change the gap in r²SCAN on this structure, and so is taken not to change HSE06's."]}, "run_times": {"this_property": ["HSE06 single point with band energies (54 atoms, 12 k-points, bands at 6 k-points): 27 s on 16 vCPUs (AMD EPYC).", "r²SCAN single point, 2 runs (54 atoms): 8 s (18 k-points) and 26 s (96 k-points) on 16 vCPUs (AMD EPYC).", "r²SCAN single point with band energies, 2 runs (54 atoms, 18 k-points): 14 s (bands at 29 k-points) and 36 s (bands at 107 k-points) on 16 vCPUs (AMD EPYC).", "r²SCAN+SOC single point with band energies (54 atoms, 18 k-points, with a search for the band edges over many further k-points): 28 s on 16 vCPUs (AMD EPYC).", "Together these used 37 vCPU-minutes.", "Of these, the runs added for a study of the band edges with spin–orbit coupling (methods run: r²SCAN, r²SCAN+SOC) used 30 vCPU-minutes.", "A calculation may also rest on runs that weren't added for it."]}}